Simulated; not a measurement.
{"formula": "HoCoGe2", "space_group": "Cmcm", "property": "surface energy and work function", "of": {"face": "(1 1 0)", "termination": "Ho, with Ge at 0.56 Å beneath it as cut"}, "method": {"name": "r²SCAN on a slab", "program": "our DFT code", "known_error": "In our r²SCAN tests, work functions were 0.2 eV too low on average and up to 0.7 (37 faces of 16 crystals), and five elements' mean surface energies within 21% of measurement; compounds' are untested."}, "notes": ["The slab has no spin, so any moment that Co would take up at the face is left out.", "The surface stress is rough: in our test on one face of a metal, it went from 0.8 to 1.9 N/m with the mesh and the thickness.", "The cut breaks 23.0 Ho–Ge (3.07 to 3.26 Å), 11.5 Ho–Co (3.12 Å) and 5.8 Co–Ge (2.35 Å) bonds per nm², for the two new faces together.", "The slab is bare and stoichiometric. A learned potential (PET-OMat) chose its cut and starting positions, from which r²SCAN relaxed it. A reconstruction may have been missed, and no other thickness was tried.", "The remaining notes are on the crystal's structure and ground state.", "A real form can lie above another if it is made at high pressure or temperature. DFT can also misrank two forms, as r²SCAN puts rutile above anatase, and hcp Co above bcc.", "Ho is calculated as trivalent, with its 4f electrons held in the core, so their moment and levels are left out. Its PAW file is pslibrary's, regenerated with an added f projector that was set by agreement with VASP.", "r²SCAN puts the magnetic metals Cr, Fe and Co too low in energy beside many of their compounds, so one that has been made can seem unstable, most of all where that element is among its competing phases."], "caution": "The crystal's structure or ground state is in some doubt; see the notes after the results.", "values": {"surface_energy_J_per_m2": 1.29, "work_function_eV": 3.55, "tensile_surface_stress_averaged_over_directions_N_per_m": 2.0, "outer_atoms_move_out_from_slab_middle_A": {"Ho": -0.39}}, "structure": {"cell": {"a": 4.094, "b": 16.414, "c": 4.108}, "sites": [["Ho", "4c", 0, 0.1102, 0.25], ["Co", "4c", 0, 0.3195, 0.25], ["Ge", "4c", 0, 0.4555, 0.25], ["Ge", "4c", 0, 0.7493, 0.25]], "relaxed_in": "r²SCAN", "starting_structure": "a calculated one from the Materials Project", "slab": {"atoms": 24, "thickness_A": 11.9, "surface_cell": {"a": 4.11, "b": 8.46, "gamma": 90.0}}}, "ground_state": {"method": "r²SCAN", "program": "our DFT code", "energy_above_hull_meV_per_atom": 15, "magnetic_order_without_4f_moments": "none"}, "notes_on_the_results": {"notes": ["The remaining notes are on the crystal's structure and ground state.", "Another structure of this formula, one built by analogy with a form of HoIrGe₂, in space group Immm, lies 6 meV per atom below the crystal."]}, "run_times": {"this_property": ["The learned potential PET-OMat, first guess at the structure, which DFT may not use (8 atoms): 9 s on 4 vCPUs (Intel Xeon).", "The learned potential PET-OMat, screening and relaxations of candidate slabs, 4 runs (at most 112 atoms): from 24 s (1 face) to 4.7 min (13 faces) on 16 vCPUs (AMD EPYC), summing to 6.4 min.", "Our DFT code, r²SCAN relaxation in a fixed cell, 3 runs (cell with vacuum): from 16 s (16 atoms, 81 k-points, 4 steps) to 44 s (24 atoms, 45 k-points, 5 steps) on 16 vCPUs (AMD EPYC), summing to 1.7 min.", "Our DFT code, r²SCAN single point, 6 runs: from 20 s (8 atoms, 1,568 k-points) to 75 s (24 atoms, 98 k-points, cell with vacuum) on 16 vCPUs (AMD EPYC), summing to 3.6 min.", "Together these used 3.1 vCPU-hours.", "These runs were for 3 cuts of its faces together."]}}